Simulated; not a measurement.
{"material": "amorphous Ta₅₁Ga₄₉ oxide", "family": "optical oxide films and glasses", "design": {"base": "Ta", "second": "Ga", "second_percent": 49, "third": null, "third_percent": 0, "fourth": null, "fourth_percent": 0}, "nominal_atomic_percent": {"Ga": 16.28, "O": 66.78, "Ta": 16.94}, "method": "One cell of this glass, which learned potentials quenched from the melt and DFT then relaxed. One cell's values scatter about the glass's. Springs kept the hot anions from pairing. So fast a quench leaves more disorder than a real glass has, and the composition may really crystallise or unmix. VASP then calculated the cells in r²SCAN+rVV10 at one k-point, without spin. A cell counts as relaxed if no force is over 0.15 eV/Å. A learned potential proposes how the ions follow a strain or a field, and directions in which it slides are pinned. That can leave one cell's modulus a fifth too high. The moduli are Voigt's averages, an upper bound. Neighbours are counted within 1.32 times the cation's usual distance to its three nearest anions, and their means are over the cations. The mean bond length averages each kind of bond's median. The formation energy is from the elements' crystals and molecules, whose runs had their own cutoff and k-meshes, with no correction. The electrons' responses are plain r²SCAN's. The spectrum is of independent electrons on a finer mesh, with the empty bands raised by HSE06's shift. Tauc's line is fitted where α is 30,000 to 200,000 per cm, and no gap is given where it ends well below the cells' lowest transitions. The index is at 633 nm, from ε∞ in a finite field, with that spectrum's dispersion.", "check_against_measurements": {"summary": "Against measurements on dense films and bulk glasses of oxides and oxynitrides, this method's mean error, and its root-mean-square error in a change, were: density 1% low and 5% (45 cases); Young's modulus 18% low and 21% (29 cases); index 1% high and 3% (34 cases); dielectric constant κ 3% low and 37% (76 cases); Tauc gap 13% low and 23% (31 cases, and 1 with no value). Over amorphous materials of all sorts, they were 1% high and 2% for 50 bond lengths, and 1% high and 13% for 53 coordination numbers. No formation energy or thermal conductivity was compared.", "properties": {"density": {"bar": "met", "least_change_taken_as_resolved": "12%"}, "Young's modulus": {"bar": "missed, with an error in a change of 21% (23% among films), against a bar of 11% and 64% for predicting no change", "least_change_taken_as_resolved": "26%"}, "refractive index": {"bar": "missed, with an error in a change of 4.1% among films, against a bar of 3.5% and 19% for predicting no change", "least_change_taken_as_resolved": "7%"}, "dielectric constant κ": {"bar": "missed, with an error in a change of 37% (45% among films), against a bar of 15% and 90% for predicting no change", "least_change_taken_as_resolved": "57%"}, "Tauc gap": {"bar": "missed, with an error in a change of 23%, against a bar of 9% and 39% for predicting no change", "least_change_taken_as_resolved": "26%"}, "mean bond length": {"bar": "missed, with an error in a change of 2.7% among films, against a bar of 2% and 22% for predicting no change", "least_change_taken_as_resolved": "4%"}, "mean coordination number": {"bar": "missed, with an error in a change of 13% (15% among films), against a bar of 10% and 69% for predicting no change", "least_change_taken_as_resolved": "17%"}}}, "atoms_in_the_cell": {"Ga": 17, "O": 68, "Ta": 17}, "density_g_per_cm3": 6.744, "youngs_modulus_gpa": 97.092, "mean_coordination": 5.088, "mean_bond_length_angstrom": 1.932, "formation_energy_ev_per_atom": -2.579, "bulk_modulus_gpa": 80.01, "shear_modulus_gpa": 37.408, "failures": [], "structure_from_the_learned_potential": {"cubic_cell_side_angstrom": 11.038, "positions_angstrom": {"Ga": [[0.895, 6.693, 4.095], [1.632, 2.314, 5.906], [8.168, 10.004, 2.932], [4.131, 3.197, 3.479], [7.524, 3.193, 3.833], [9.146, 10.323, 10.904], [10.038, 6.679, 9.772], [8.706, 9.271, 8.052], [8.636, 2.662, 6.634], [6.425, 10.518, 10.182], [5.417, 3.981, 0.516], [7.525, 8.205, 5.426], [2.105, 10.63, 5.808], [4.017, 6.313, 2.96], [9.972, 7.765, 1.636], [3.607, 1.148, 1.332], [10.54, 9.353, 4.414]], "O": [[5.538, 6.863, 3.742], [4.499, 2.802, 1.545], [4.085, 4.667, 10.46], [5.207, 6.939, 9.302], [3.295, 9.941, 4.449], [9.663, 10.788, 3.785], [8.536, 6.71, 1.556], [4.745, 4.742, 6.606], [10.714, 7.887, 3.319], [7.805, 8.246, 3.593], [4.104, 1.998, 7.919], [9.716, 0.864, 10.154], [7.805, 5.031, 3.767], [5.407, 10.707, 8.616], [1.527, 4.06, 0.455], [9.689, 3.853, 1.355], [7.236, 9.397, 6.993], [9.097, 4.231, 7.715], [9.984, 1.847, 7.656], [1.807, 9.121, 0.943], [9.133, 9.453, 1.443], [5.186, 0.609, 5.736], [10.962, 7.499, 0.077], [5.74, 3.11, 4.502], [3.401, 9.222, 9.794], [3.974, 1.333, 3.335], [2.526, 7.439, 3.64], [7.033, 6.702, 6.409], [6.805, 2.585, 7.029], [3.223, 4.728, 3.149], [9.434, 8.447, 5.737], [3.425, 10.201, 7.175], [9.344, 3.226, 10.038], [6.395, 4.877, 8.493], [10.739, 9.725, 10.016], [5.81, 9.32, 4.975], [3.938, 0.855, 10.553], [7.55, 2.596, 2.104], [6.97, 3.382, 10.705], [0.525, 3.598, 6.512], [0.413, 5.58, 2.784], [7.478, 0.596, 0.191], [1.759, 1.06, 1.646], [5.942, 5.455, 1.511], [8.782, 2.497, 4.888], [2.453, 6.958, 10.295], [7.976, 9.577, 9.669], [2.11, 4.251, 8.456], [9.966, 1.239, 1.637], [1.687, 10.773, 9.415], [5.715, 9.122, 0.08], [3.872, 7.562, 1.516], [1.179, 8.081, 8.335], [1.715, 0.896, 7.236], [0.805, 2.224, 9.296], [6.68, 11.006, 3.072], [9.584, 7.586, 8.189], [0.125, 5.307, 9.35], [0.886, 9.231, 5.701], [4.107, 10.281, 2.084], [8.376, 6.029, 10.062], [3.32, 2.799, 5.369], [0.544, 2.762, 3.306], [1.153, 0.899, 4.763], [10.242, 10.177, 7.564], [0.547, 6.52, 5.869], [1.056, 10.034, 3.121], [4.745, 7.963, 7.012]], "Ta": [[2.69, 9.121, 2.628], [0.349, 3.999, 1.934], [2.328, 5.039, 10.075], [4.409, 7.901, 10.676], [5.039, 2.812, 6.412], [10.974, 0.516, 8.777], [7.984, 4.413, 9.344], [7.112, 6.343, 2.728], [5.02, 10.903, 3.929], [0.369, 0.86, 2.874], [1.412, 8.836, 10.15], [8.592, 2.233, 0.607], [5.577, 6.227, 7.432], [3.462, 0.427, 8.782], [5.284, 9.748, 6.775], [0.003, 7.971, 6.894], [0.03, 3.618, 8.314]]}}, "structure_relaxed_by_dft": {"cubic_cell_side_angstrom": 10.962, "positions_angstrom": {"Ga": [[1.696, 5.889, 4.321], [1.644, 2.303, 6.041], [8.067, 10.66, 2.262], [4.069, 3.213, 3.572], [7.454, 2.909, 3.643], [9.096, 10.141, 10.682], [9.977, 6.68, 9.702], [8.721, 9.12, 7.605], [8.704, 2.584, 6.508], [6.469, 10.29, 10.069], [5.574, 4.073, 0.427], [6.586, 7.688, 4.907], [1.885, 10.528, 6.117], [4.086, 6.481, 2.977], [10.254, 7.848, 1.554], [3.429, 1.899, 1.158], [9.547, 8.683, 4.214]], "O": [[5.807, 6.575, 3.582], [4.409, 3.423, 1.687], [4.138, 4.577, 10.278], [5.275, 7.018, 9.136], [2.873, 10.324, 4.537], [9.08, 10.427, 3.95], [9.13, 6.431, 1.651], [4.658, 4.547, 6.503], [0.062, 8.174, 3.189], [7.99, 7.773, 3.686], [4.185, 1.946, 7.876], [9.64, 0.945, 10.255], [7.996, 4.679, 3.681], [5.375, 10.597, 8.599], [1.43, 4.763, 0.472], [9.781, 3.536, 1.244], [7.047, 9.289, 6.804], [9.008, 4.262, 7.447], [9.972, 1.907, 7.675], [1.691, 9.012, 1.172], [9.012, 9.282, 1.343], [5.107, 0.459, 5.643], [0.094, 7.502, 10.912], [5.739, 2.933, 4.435], [3.503, 9.348, 10.038], [3.897, 1.344, 2.918], [2.606, 7.442, 3.685], [6.861, 6.506, 6.315], [6.877, 2.496, 6.904], [3.302, 4.947, 3.759], [9.506, 8.21, 5.941], [3.371, 10.078, 7.308], [9.327, 3.331, 9.809], [6.205, 4.79, 8.465], [10.769, 9.781, 9.993], [5.384, 9.098, 4.762], [3.984, 1.15, 10.563], [7.256, 2.66, 1.851], [6.974, 3.215, 10.41], [0.497, 3.622, 6.423], [0.601, 5.254, 3.043], [7.474, 0.357, 0.333], [1.709, 2.352, 1.407], [6.518, 5.456, 1.164], [8.756, 2.079, 4.732], [2.606, 7.054, 10.026], [8.005, 9.547, 9.316], [2.102, 4.175, 8.367], [9.315, 1.124, 2.013], [1.757, 10.828, 9.59], [5.902, 8.95, 0.215], [4.14, 6.827, 1.215], [1.328, 8.327, 8.282], [1.798, 0.961, 7.459], [0.764, 2.313, 9.391], [6.41, 10.87, 2.931], [9.747, 7.615, 8.161], [0.178, 5.411, 9.113], [0.995, 9.027, 5.545], [3.811, 9.571, 2.457], [8.296, 6.018, 9.88], [3.289, 2.57, 5.273], [0.18, 2.664, 3.468], [0.602, 0.882, 5.322], [10.192, 10.322, 7.538], [1.013, 6.3, 5.966], [0.733, 10.752, 2.966], [4.595, 7.803, 6.773]], "Ta": [[1.943, 9.246, 3.087], [0.543, 3.762, 1.903], [2.414, 5.139, 9.928], [4.535, 7.812, 10.646], [5.08, 2.65, 6.358], [10.957, 0.561, 8.829], [7.928, 4.429, 9.057], [7.559, 6.058, 2.572], [4.718, 10.726, 3.677], [10.436, 0.966, 3.762], [1.544, 8.866, 10.182], [8.549, 2.283, 0.443], [5.382, 6.119, 7.346], [3.509, 0.435, 8.867], [5.2, 9.682, 6.671], [0.292, 7.795, 6.803], [0.073, 3.665, 8.285]]}}, "run_times": ["melt and quench on the learned potential PET-MAD-S 1.6 (with VASP's single points, to correct its pressure), 6 runs (102 to 103 atoms): 2,753 to 5,560 s each on 16 vCPUs (AMD EPYC).", "r²SCAN+rVV10 relaxation in VASP, 6 runs (102 to 103 atoms): 874 to 6,448 s each on 16 vCPUs (AMD EPYC).", "r²SCAN response to a field in VASP, 4 runs (102 to 103 atoms): 1,883 to 3,687 s each on 16 vCPUs (AMD EPYC, Intel Xeon).", "r²SCAN+rVV10 force constants in VASP, 4 runs (102 to 103 atoms): 1,232 to 1,575 s each on 16 vCPUs (AMD EPYC, Intel Xeon).", "r²SCAN+rVV10 elastic constants in VASP, 6 runs (102 to 103 atoms): 2,479 to 7,271 s each on 16 vCPUs (AMD EPYC, Intel Xeon).", "HSE06 levels in VASP, 4 runs (102 to 103 atoms): 252 to 592 s each on 16 vCPUs (AMD EPYC, Intel Xeon).", "r²SCAN optical spectrum in VASP, 4 runs (102 to 103 atoms): 1,300 to 2,788 s each on 16 vCPUs (AMD EPYC, Intel Xeon)."]}